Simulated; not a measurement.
{"reaction": "VCl3(OSiMe3) → VCl3 + OSiMe3", "what": "Loss of OSiMe3 from trichloro(trimethylsiloxo)vanadium as a radical, in the gas", "ligands": {"OSiMe3": "trimethylsiloxo"}, "about": "Each species is calculated as one uncharged molecule in vacuum, in its lowest form found, whatever its form in a real solid, liquid or vapour. Molecules are chosen to fill series, and some have never been made.", "series": ["Loss of OSiMe3 from MCl3(OSiMe3) as a radical, in the gas", "Loss of X from VCl3X as a radical, in the gas"], "method": {"program": "The DFT code, in Gaussian basis sets, with all electrons and scalar relativity (X2C).", "structures": "Shapes, conformers and spins were searched with the learned potential OrbMol-v2. The lowest few of each spin were then relaxed in PBE0-D3(BJ), which also gave the harmonic vibrations. That used x2c-TZVPPall on C and H, and the energies' basis on other atoms.", "energies": "Single points on those structures, each with a search for lower electronic states, in x2c-TZVPPall (quadruple zeta from K on) with added diffuse functions, and with no counterpoise correction. Open shells are unrestricted, and so is a singlet where that lowers it. Each species has the spin that is lowest in ωB97M-V, which is the main method. ωB97M(2) is a double hybrid. Its second-order term can fail badly for a partly filled d shell, above all in the first row.", "CCSD(T)": "On restricted Hartree–Fock orbitals, in x2c-TZVPPall, plus MP2's change on going to x2c-QZVPPall with added diffuse functions. Hf to Hg instead have cc-pwCVTZ-PP and cc-pwCVQZ-PP, with core potentials. The valence is correlated, with any shells just under it, and the rest is frozen. It isn't extrapolated to a complete basis. Where CCSD(T)'s reference wasn't Hartree–Fock's lowest determinant, both runs of MP2 kept that reference, by maximum overlap. ", "thermal_terms": "An ideal gas at 1 bar, of rigid rotors with PBE0-D3(BJ)'s unscaled harmonic vibrations. The entropy of modes under about 100 cm⁻¹ is damped by Grimme's formula. Only one conformer counts, so entropies and free energies of floppy molecules are rough. All the methods share these terms, and the spin–orbit shift.", "charges_and_bond_orders": "Intrinsic charges and spin populations come from the DFT code's own form of intrinsic atomic orbitals, and bond orders are Wiberg–Mayer indices in similar orbitals.", "spin_orbit_coupling": "Only degenerate radicals' first-order lowering is counted, from their PBE0 orbitals, or for a free atom from the DFT code's built-in PBE atom."}, "check_against_measurements": "This reaction counts as unchecked, as the check had too few cases like it. On 30 measured transition metals' bond enthalpies (nearly all to F, Cl or methyl, and none of them to Zr or Hf), ωB97M-V is off by a mean of 18 kJ/mol (4.8%), and passes the marks that were set beforehand.", "check_of_the_search": "Of 139 random reactions that were searched again, with 2.5 times the effort and other random starts, 0 of 263 species and 2 of 32 saddles came out over 4 kJ/mol lower. The largest fall in a barrier was 41 kJ/mol (13%). The reaction enthalpies moved by a mean of 0.1 kJ/mol (0.04%). That leaves out 1 whose repeat hadn't ended.", "doubts": ["Some of these results are doubtful; see the notes after them."], "products_less_reactants": {"enthalpy_at_298_K_kJ_per_mol": {"ωB97M-V": 370.1, "PBE0-D3(BJ)": 375.9, "r²SCAN-D4": 406.0, "ωB97M(2)": 414.9, "CCSD(T)": 407.3}, "agreement": "The 5 values agree on its sign. They span 45 kJ/mol, or 12% of ωB97M-V's.", "its_parts_kJ_per_mol": {"ωB97M-V electronic energy": 379.5, "spin–orbit shift": -1.7, "PBE0-D3(BJ) zero-point energy": -9.1, "heating to 298 K": 1.4}, "PBE0-D3(BJ)_entropy_at_298_K_J_per_mol_K": 179, "ωB97M-V_Gibbs_energy_at_1_bar_kJ_per_mol": {"298 K": 317, "500 K": 278, "700 K": 240}, "D3(BJ)_dispersion's_part_of_PBE0's_value_kJ_per_mol": 18.9}, "the_broken_bond_in_PBE0-D3(BJ)": {"ligand": "OSiMe3", "distances_Å": {"V–O": 1.695}, "bond_order": 1.19, "relaxed_force_constant_N_per_m": 486, "ligand's_intrinsic_charge_e": -0.18, "ligand's_Bader_charge_e": -0.39, "electronic_energy_to_part_the_unrelaxed_fragments_kJ_per_mol": 424, "their_relaxation_afterwards_kJ_per_mol": {"the rest": -35, "the ligand": -4}}, "ceilings_on_the_rate": {"method": "A rough ceiling, as no path was searched: the equilibrium constant, times the rate at which the two products would rejoin if every collision of hard spheres 5 Å across did so, and at most kT/h. A barrier to rejoining, a change of spin or the need to line up makes the real rate lower, perhaps by powers of ten. It's the forward rate alone, in the high-pressure limit, so a small molecule at a reactor's pressure can be far slower, and a surface far faster. The rates aren't checked against measurements, and an error of 10 kJ/mol changes one 8-fold at 300 °C. The methods share their entropies, whose error can be tenfold too, and isn't in the spread.", "200 °C": {"log10_of_the_rate_per_s": {"ωB97M-V": -21.6, "PBE0-D3(BJ)": -22.2, "r²SCAN-D4": -25.5, "ωB97M(2)": -26.5, "CCSD(T)": -25.7}, "spread_across_methods_in_powers_of_ten": 4.9, "in_ωB97M-V": {"set_by": "the products' parting", "ΔH_kJ_per_mol": 368, "log10_of_the_prefactor_of_exp(−ΔH/RT)_per_s": 19.1}}, "300 °C": {"log10_of_the_rate_per_s": {"ωB97M-V": -14.4, "PBE0-D3(BJ)": -14.9, "r²SCAN-D4": -17.7, "ωB97M(2)": -18.5, "CCSD(T)": -17.8}, "spread_across_methods_in_powers_of_ten": 4.1, "in_ωB97M-V": {"set_by": "the products' parting", "ΔH_kJ_per_mol": 367, "log10_of_the_prefactor_of_exp(−ΔH/RT)_per_s": 19.0}}, "400 °C": {"log10_of_the_rate_per_s": {"ωB97M-V": -9.4, "PBE0-D3(BJ)": -9.8, "r²SCAN-D4": -12.2, "ωB97M(2)": -12.9, "CCSD(T)": -12.3}, "spread_across_methods_in_powers_of_ten": 3.5, "in_ωB97M-V": {"set_by": "the products' parting", "ΔH_kJ_per_mol": 366, "log10_of_the_prefactor_of_exp(−ΔH/RT)_per_s": 19.0}}}, "species": [{"species": "VCl3(OSiMe3)", "name": "trichloro(trimethylsiloxo)vanadium", "formula": "C3H9Cl3OSiV", "spin": "doublet", "⟨S²⟩_in_ωB97M-V": 0.758, "starts_relaxed": {"by the learned potential": 24, "by DFT, until clearly higher": 3}, "in_PBE0-D3(BJ)": {"bonds_to_the_centre": [{"ligand": "Cl", "count": 2, "distances_Å": {"V–Cl": 2.161}, "bond_order": 0.94, "relaxed_force_constant_N_per_m": 240, "ligand's_intrinsic_charge_e": -0.37}, {"ligand": "Cl", "count": 1, "distances_Å": {"V–Cl": 2.143}, "bond_order": 0.98, "relaxed_force_constant_N_per_m": 260, "ligand's_intrinsic_charge_e": -0.35}, {"ligand": "OSiMe3", "count": 1, "distances_Å": {"V–O": 1.695}, "bond_order": 1.19, "relaxed_force_constant_N_per_m": 486, "ligand's_intrinsic_charge_e": -0.18}], "angles_degrees": {"Cl–V–Cl": [106, 109, 110], "Cl–V–O": [105, 109, 118]}, "centre's_charge_e": {"intrinsic": 1.28, "Bader": 1.98}, "centre's_intrinsic_spin_population": 1.0, "dipole_moment_D": 4.11, "highest_filled_level_eV": -7.43, "orbital_gap_eV": 3.56, "zero_point_energy_kJ_per_mol": 314.3, "entropy_at_298_K_J_per_mol_K": 530, "strongest_harmonic_infrared_bands_[cm⁻¹,km/mol]": [[464, 111], [491, 139], [860, 383], [870, 198], [958, 716]], "atoms_Å": "V 0.000 0.000 0.000; Cl -1.102 -1.568 0.999; Cl 0.496 1.433 1.535; Cl -1.260 0.926 -1.466; C 2.944 -1.624 1.731; Si 2.718 -1.755 -0.107; C 4.188 -1.122 -1.051; C 2.197 -3.456 -0.638; O 1.432 -0.730 -0.538; H 2.044 -1.948 2.258; H 3.774 -2.254 2.060; H 3.159 -0.597 2.029; H 4.002 -1.142 -2.126; H 5.065 -1.740 -0.847; H 4.424 -0.096 -0.763; H 1.273 -3.748 -0.135; H 2.028 -3.498 -1.716; H 2.967 -4.189 -0.386"}}, {"species": "VCl3", "name": "vanadium trichloride", "formula": "Cl3V", "spin": "triplet", "⟨S²⟩_in_ωB97M-V": 2.016, "spins_tried": ["singlet", "triplet"], "electronic_energies_of_other_low_spins_over_this_one_kJ_per_mol": {"broken-symmetry singlet (a mixture of spins, with ⟨S²⟩ = 0.93 in ωB97M-V)": {"ωB97M-V": 37.4, "PBE0-D3(BJ)": 37.2, "r²SCAN-D4": 33.5, "ωB97M(2)": 37.1}}, "starts_relaxed": {"by the learned potential": 22, "by DFT, until clearly higher": 10}, "in_PBE0-D3(BJ)": {"bonds_to_the_centre": [{"ligand": "Cl", "count": 1, "distances_Å": {"V–Cl": 2.143}, "bond_order": 0.99, "relaxed_force_constant_N_per_m": 260, "ligand's_intrinsic_charge_e": -0.38}, {"ligand": "Cl", "count": 2, "distances_Å": {"V–Cl": 2.154}, "bond_order": 0.94, "relaxed_force_constant_N_per_m": 244, "ligand's_intrinsic_charge_e": -0.4}], "angles_degrees": {"Cl–V–Cl": [114, 123]}, "centre's_charge_e": {"intrinsic": 1.19, "Bader": 1.69}, "centre's_intrinsic_spin_population": 2.1, "dipole_moment_D": 0.61, "highest_filled_level_eV": -7.94, "orbital_gap_eV": 3.92, "zero_point_energy_kJ_per_mol": 9.8, "entropy_at_298_K_J_per_mol_K": 342, "strongest_harmonic_infrared_bands_[cm⁻¹,km/mol]": [[457, 253], [515, 155]], "atoms_Å": "V 0.000 0.000 0.000; Cl -0.416 1.037 -1.829; Cl -1.446 -0.212 1.583; Cl 1.902 -0.922 0.418"}}, {"species": "OSiMe3", "name": "trimethylsiloxyl radical", "formula": "C3H9OSi", "smiles": "C[Si](C)(C)[O]", "spin": "doublet", "⟨S²⟩_in_ωB97M-V": 0.754}], "notes_on_the_results": {"doubts": ["ωB97M-V's reaction energy is 37 kJ/mol below CCSD(T)'s 417 (both electronic), so the main value is unsure.", "The DFT code warned of VCl3 in CCSD(T) (reference not lowest), so that method's value is less sure."]}, "run_times": ["search over shapes, conformers and spins, with the learned potential OrbMol-v2, 3 runs (4 to 18 atoms): 16 to 67 s each on 4 vCPUs (AMD EPYC).", "PBE0-D3(BJ) relaxations and vibrations, in the DFT code (18 atoms): 956 s on 8 vCPUs (AMD EPYC).", "single points in four functionals, with PBE0's charges and bond orders, in the DFT code (18 atoms): 302 s on 8 vCPUs (AMD EPYC).", "PBE0-D3(BJ) relaxations and vibrations, in the DFT code, 2 runs (4 to 14 atoms): 65 to 1,504 s each on 4 vCPUs (AMD EPYC).", "single points in four functionals, with PBE0's charges and bond orders, in the DFT code, 3 runs (4 to 14 atoms): 90 to 135 s each on 4 vCPUs (AMD EPYC).", "CCSD(T) in a triple-zeta basis, and MP2 in a quadruple-zeta one, in the DFT code (18 atoms): 126 s on one H200.", "CCSD(T) in a triple-zeta basis, and MP2 in a quadruple-zeta one, in the DFT code, 2 runs (4 atoms): 138 to 175 s each on 8 vCPUs (AMD EPYC).", "CCSD(T) in a triple-zeta basis, and MP2 in a quadruple-zeta one, in the DFT code (14 atoms): 172 s on 16 vCPUs (AMD EPYC).", "PBE0-D3(BJ) single points of the two unrelaxed fragments, in the DFT code (4 atoms): 15 s on 8 vCPUs (AMD EPYC)."]}